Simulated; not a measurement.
{"title": "A matched pair for the selective deposition of HfO₂: Hf(NMe₂)₄, with SiMe₃(NMe₂) as the inhibitor, on oxidised Mo and on HfO₂", "precursor": "Hf(NMe₂)₄ [tetrakis(dimethylamido)hafnium]", "inhibitor": "SiMe₃(NMe₂) [(dimethylamino)trimethylsilane]", "co-reactant": "H₂O [water]", "series": ["Selective deposition: Hf(NMe₂)₄ [tetrakis(dimethylamido)hafnium], after SiMe₃(NMe₂) [(dimethylamino)trimethylsilane], on two surfaces. The first is each member in turn, and the second is amorphous HfO₂ with 6.7 OH per nm²", "Selective deposition: Hf(NMe₂)₄ [tetrakis(dimethylamido)hafnium], after each inhibitor, on two surfaces. The first is amorphous MoO₃ with 4.1 OH per nm² (a model of molybdenum's native oxide), and the second is amorphous HfO₂ with 6.7 OH per nm²"], "method": "Plane-wave PAW DFT, on periodic slabs. Learned potentials quenched any glass and proposed the poses and paths, and r²SCAN+rVV10 refined the lowest, so it gives the structures, bond lengths and charges. The other functionals' energies are single points on those structures, with hybrids only where the slab has a gap. A lower pose or path may exist, and only a few sorts of first reaction were searched. On a layer those were up to three sorts at what is left of the surface, and one attack on the inhibitor.", "known_errors": "Such calculations failed our test of whether they predict a measured selectivity. A kinetic rule, which we fixed beforehand, turned their energies into a call of growth on one surface, on the other, or with no selectivity. It was right for 22 of 50 published cases (44%), where always saying “no selectivity” is right for 25. Of the 25 selective cases it got 6 and had 3 backwards, and it called 9 of the other 25 selective. Where all the functionals agreed it was right for 19 of 38. On 24 further cases it got 11, as does that same guess. This tests the slabs, the energies and that rule together, and says nothing of any one energy's accuracy. The simpler comparisons of rates that are given here weren't tested themselves, and neither they nor the methods' agreement should be read as a forecast of whether or where a film grows. Each surface is one small, ideal patch, which is taken to stay as it is. A rate is that of the most reactive site that was found, however scarce, so a face with few such sites can seem as reactive as one with many. Steps, grain boundaries, dirt, later reactions, the precursor's decomposition in the gas and the growth of nuclei are left out, so a ratio of first steps' rates isn't a film's selectivity. This method's transition states missed our check against measurements: r²SCAN+rVV10 put 18 of 19, mostly of small molecules on silicon and metals, lower against the gas than experiments do, and was off by 0.38 eV on average (76% of their mean size, or 3.7 decades in a rate at 250 °C), and rev-vdW-DF2 by 0.30 eV (59%). A second check judged r²SCAN+rVV10's mean errors by pass marks that we fixed beforehand. Its measurements are mostly of small molecules, and its desorptions mostly of weakly bound ones, near 200 K. The 55 free-energy barriers to desorption from metals were 22% off, mostly too high, which passes, but is no better than guessing one value for all (rev-vdW-DF2 was 30% off, mostly too low, and misses). Without Au and Ag r²SCAN+rVV10's error is 32%, which would miss. The 31 on bare oxides and graphite were 18% off, which passes (rev-vdW-DF2 was 29% off, and misses). The 20 prefactors of desorption were 1.5 decades off, mostly too high, which only just passes, but is no better than guessing one value for all. The 16 free-energy barriers to a first reaction on metals were 26% off, mostly too low, which misses (rev-vdW-DF2 was 26% off, mostly too low, and misses). The 14 free-energy barriers to a layer's decomposition on metals were 51% off, mostly too high, which misses, and is no better than guessing one value for all (rev-vdW-DF2 was 50% off, and misses). The worst was four times too high, in a perfect layer that left its fragments no free site, and 3 more layers gave no value. The 10 chances that a precursor reacts at a collision were 4.2 decades off, too high in 8, which misses, and is no better than guessing one value for all (rev-vdW-DF2 was 4.0 decades off, too high in 8, and misses). About half of those references are our estimates from the dose that saturates a face, whereas the calculation is for its best site. The 12 chances that H₂ or CH₄ reacts at a collision with a metal were 1.6 decades off, too high in 12, which passes (rev-vdW-DF2 was 1.0 decades off, too high in 10, and passes). The 43 full layers' densities were 27% off, which misses. On metals the outcome was right for 42 of 43 molecules that react on heating, and 18 of 27 that leave whole, which misses. Another 5 of its slowest cases hadn't ended. No rate was checked for a precursor of Mo, Ru or Hf, on a native oxide, or for any precursor on a layer.", "definitions": "Energies are electronic ones, in eV, with no zero-point term. A binding energy, a top and a reaction energy count from the surface and the molecule apart, and are negative where they lie lower. A reaction's top is its highest saddle, or what stands in for one, and its products may lie higher still. Its barrier is that top above the whole molecule's bound state, as it's given. No barrier was searched between that state and the gas or a path's start, so the desorption barrier is taken as the binding's size. A reaction's values are those of the site where its path was followed, and its product may lie lower at another. A table of the fastest reaction's rates takes each method's own fastest at each temperature. But on a layer each reaction's way in from the gas was followed too, and gives the top where it's the harder step. A layer's loss counts from the intact layer, with any co-reactant apart. It's that of one of the better-held molecules, so a weaker one may go sooner, and the last ones later. A method that has no value for it is given r²SCAN+rVV10's in the fates. Those and the uptakes are a freshly dosed layer's, before any co-reactant. A star marks what is bound to the surface, and ·H a molecule or ligand that has taken up a hydrogen.", "rates": {"about": "Rates are by transition-state theory, from each named method's energies on r²SCAN+rVV10's structures, with a value for each temperature. The spread is the range of the methods' logarithms. rev-vdW-DF2 and optB88-vdW are close kin, so their agreement shows little. Gases are ideal, with their translation, rigid rotation, symmetry number and spin. Calculated vibrations are r²SCAN+rVV10's harmonic ones, of the whole molecule and of the surface's light atoms that it engages. A small imaginary one counts as real, and any under 50 cm⁻¹ is raised to that. Estimated vibrations come from a rule of ours, which turns a gas's rigid motions into soft vibrations and is fitted to calculated ones, so their prefactors are only typical ones. On 919 calculated states, most of them outside that fit, it misses the free energy's thermal part by 12% on average (about 13-fold in a rate at 280 °C), and by far more with bulky ligands, so it's shifted to match a like calculated state where there is one. For a bulky precursor that is bonded or reacting on an insulator's layer, that shift instead comes from fits of ours to how tightly its structure is held, made on about 4,000 calculated states. With each face left out in turn, they miss those states' thermal part by 5% on average (about threefold in a rate at 250 °C). They're less sure in the most crowded states, and at a top that is no saddle. Every site is taken to cover 0.2 nm², to match the calculated one, to ignore its neighbours and to trap each molecule that strikes it while it's empty. Desorption follows from that by detailed balance. “At once” marks a constant over kT/h, about 10¹³ s⁻¹, where this theory fails and no spread is given. A reaction's rate is how fast an unreacted site is converted for good, if that were its only reaction. A product can fall back until its by-product leaves, or until a further step uses it up, which is assumed to take a second. Only the time that a site spends unreacted is counted, so a rate can exceed that step's. A reaction with no barrier, whose product lies below the bound molecule, is taken straight from the gas, with no wait as that molecule, so its rate is an upper limit. A layer's group that leaves as a molecule counts as lost only once it's in the gas. The rate includes the wait for a molecule, so it can't exceed the collisions, and methods that all reach that limit may still differ on the barrier. Tunnelling, other conformers and a weakly bound molecule's free gliding are left out, so the spread isn't the whole error. These are single steps on an ideal face, and not rates of growth.", "celsius": [150, 250, 350], "pressures_Pa": {"precursor": 10, "inhibitor": 100, "co-reactant": 100}}, "surfaces": {"oxidised Mo": {"is": "amorphous MoO₃ with 4.1 OH per nm² (a model of molybdenum's native oxide)", "note": "This is one patch of 1.5 nm² of one glass, whose sites differ from each other and from other patches'. It has a hollow about 5 Å deep. All of its Mo is Mo(VI), where a real native oxide has lower oxides and the metal beneath it, which can take or give electrons.", "slab's_band_edges_from_the_vacuum_eV": {"r²SCAN+rVV10": {"highest_filled": -8.36, "lowest_empty": -6.07}, "HSE06-D3(BJ)": {"highest_filled": -9.15, "lowest_empty": -5.84}}}, "HfO₂": {"is": "amorphous HfO₂ with 6.7 OH per nm²", "note": "This is one patch of 1.2 nm² of one glass, whose sites differ from each other and from other patches'.", "slab's_band_edges_from_the_vacuum_eV": {"r²SCAN+rVV10": {"highest_filled": -5.69, "lowest_empty": -1.4}, "HSE06-D3(BJ)": {"highest_filled": -6.39, "lowest_empty": -1.07}}}}, "precursor_on_the_clean_surfaces": {"oxidised Mo": {"cell": "1.46 nm², 105 atoms before the gas, 1×1 k-points and 540 eV", "doubts": ["Some of these results are doubtful; see the notes after them."], "whole_molecule": {"held_by": "1 bond between its Hf and the face's O", "shortest_distances_Å": {"its Hf to the face's O": 2.19}, "its_most_stretched_bond": "Hf–N, by 6%", "bader_charge_of_the_bound_molecule_e": 0.98, "binding_energy_eV": {"r²SCAN+rVV10": -2.2, "rev-vdW-DF2": -1.82, "optB88-vdW": -2.25, "HSE06-D3(BJ)": -2.16, "spread": "0.43 eV (20%)"}, "vibrations": "calculated", "desorption": {"log10_rate_constant_per_second": {"r²SCAN+rVV10": [-4.3, 0.5, 3.7], "rev-vdW-DF2": [0.3, 4.1, 6.7], "optB88-vdW": [-4.8, 0.0, 3.3], "HSE06-D3(BJ)": [-3.8, 0.8, 4.0], "spread": [5.1, 4.1, 3.4]}}}, "fastest_reaction_by_r²SCAN+rVV10_at_250_C": {"equation": "O–H* + Hf(NMe₂)₄ → O–Hf(NMe₂)₃* + HNMe₂", "doubts": ["Some of these results are doubtful; see the notes after them."], "sort": "exchange of its NMe₂ with the face's O–H", "the_same_with_the_product_settled_to_a_lower_form_which_the_rates_do_not_use_eV": {"r²SCAN+rVV10": -2.25, "rev-vdW-DF2": -1.8, "optB88-vdW": -2.04, "HSE06-D3(BJ)": -2.1, "spread": "0.45 eV (20%)"}, "desorption_barrier_of_the_by_product_eV": {"r²SCAN+rVV10": 1.45, "rev-vdW-DF2": 1.23, "optB88-vdW": 1.42, "HSE06-D3(BJ)": 1.31, "spread": "0.22 eV (15%)"}, "vibrations": "calculated", "notes_on_the_results": {"doubts": ["No barrier was found on the path to its product, so its rate is an upper limit."]}}, "other_reactions": [{"equation": "Hf(NMe₂)₄ → Hf(NMe₂)₃* + NMe₂*", "doubts": ["Some of these results are doubtful; see the notes after them."], "r²SCAN+rVV10": {"reaction_energy_eV": -3.2}, "notes_on_the_results": {"doubts": ["Its top is a constrained structure, and no saddle.", "On its path the molecule comes near its periodic image, so the values include that contact."]}}], "notes_on_the_results": {"doubts": ["In r²SCAN+rVV10 both the bound molecule and the face have gained spin, so an electron has probably moved between them, and the binding includes that.", "D3's coefficients for Mo switch near these structures, by a step of about 0.17 eV for each such atom, so HSE06-D3(BJ)'s values are less sure."]}}, "HfO₂": {"cell": "1.19 nm², 105 atoms before the gas, 1×1 k-points and 540 eV", "doubts": ["Some of these results are doubtful; see the notes after them."], "whole_molecule": {"held_by": "1 bond between its Hf and the face's O, 1 bond between its N and the face's Hf and 1 hydrogen bond between its N and the face's H", "shortest_distances_Å": {"its Hf to the face's O": 2.13, "its N to the face's Hf": 2.33, "its N to the face's H": 1.88}, "its_most_stretched_bond": "Hf–N, by 11%", "bader_charge_of_the_bound_molecule_e": 0.07, "binding_energy_eV": {"r²SCAN+rVV10": -2.19, "rev-vdW-DF2": -1.83, "optB88-vdW": -2.14, "HSE06-D3(BJ)": -2.18, "ωB97M-V": -2.24, "spread": "0.41 eV (19%)"}, "vibrations": "calculated", "desorption": {"log10_rate_constant_per_second": {"r²SCAN+rVV10": [-2.5, 2.2, 5.5], "rev-vdW-DF2": [1.7, 5.7, 8.3], "optB88-vdW": [-1.9, 2.7, 5.9], "HSE06-D3(BJ)": [-2.4, 2.3, 5.5], "ωB97M-V": [-3.2, 1.7, 5.0], "spread": [4.9, 4.0, 3.3]}}}, "fastest_reaction_by_r²SCAN+rVV10_at_250_C": {"equation": "O–H* + Hf(NMe₂)₄ → O–Hf(NMe₂)₃* + HNMe₂", "doubts": ["Some of these results are doubtful; see the notes after them."], "sort": "exchange of its NMe₂ with the face's O–H", "lengths_at_its_top_Å": {"O–H, parting": 1.1, "H–N, forming": 1.5, "Hf–O, forming": 2.56}, "desorption_barrier_of_the_by_product_eV": {"r²SCAN+rVV10": 1.08, "rev-vdW-DF2": 0.94, "optB88-vdW": 1.08, "HSE06-D3(BJ)": 0.92, "ωB97M-V": 1.17, "spread": "0.25 eV (23%)"}, "vibrations": "calculated and estimated", "notes_on_the_results": {"doubts": ["Another proposed path, which might be lower, came to nothing in DFT."]}}, "other_reactions": [{"equation": "Hf(NMe₂)₄ → HfC₈H₂₄N₄(H)*, with what it took from the face in brackets", "no_result": "DFT followed it, but its top, its product or its rate was unsound, so its values are left out. As calculated it wasn't clearly faster than those that are given, though it might be."}, {"equation": "Hf(NMe₂)₄ → Hf(NMe₂)₃* + NMe₂*", "no_result": "DFT followed it, but its top, its product or its rate was unsound, so its values are left out. As calculated it wasn't clearly faster than those that are given, though it might be."}], "notes_on_the_results": {"doubts": ["The face has rearranged under the bound molecule, in that 1 of its Hf–O bonds parted. The binding includes that, and no barrier to it was searched for."]}}}, "inhibitor_on_the_clean_surfaces": {"oxidised Mo": {"cell": "1.46 nm², 105 atoms before the gas, 1×1 k-points and 540 eV", "doubts": ["Some of these results are doubtful; see the notes after them."], "whole_molecule": {"held_by": "its charge, as an ion, with no bond or hydrogen bond, going by distances", "shortest_distances_Å": {"its H to the face's O": 2.26}, "its_most_stretched_bond": "Si–N, by 6%", "bader_charge_of_the_bound_molecule_e": 0.95, "binding_energy_eV": {"r²SCAN+rVV10": -1.09, "rev-vdW-DF2": -0.82, "optB88-vdW": -1.12, "HSE06-D3(BJ)": -1.23, "spread": "0.41 eV (38%)"}, "vibrations": "calculated", "desorption": {"log10_prefactor_per_second_at_250_C": 16.6, "log10_rate_constant_per_second": {"r²SCAN+rVV10": [5.0, 7.2, 8.7], "rev-vdW-DF2": [8.2, 9.8, 10.9], "optB88-vdW": [4.5, 6.9, 8.4], "HSE06-D3(BJ)": [3.2, 5.8, 7.5], "spread": [5.0, 4.0, 3.4]}}}, "fastest_reaction_by_r²SCAN+rVV10_at_250_C": {"equation": "O–H* + SiMe₃(NMe₂) → O–SiMe₃* + HNMe₂", "doubts": ["Some of these results are doubtful; see the notes after them."], "sort": "exchange of its NMe₂ with the face's O–H", "lengths_at_its_top_Å": {"O–H, parting": 2.07, "H–N, forming": 1.02, "Si–O, forming": 1.92}, "vibrations": "calculated and estimated", "log10_prefactor_per_second_at_250_C": 10.1, "notes_on_the_results": {"doubts": ["A constrained structure stands in for its transition state, so its rate is rough."]}}, "other_reactions": [{"equation": "SiMe₃(NMe₂) → SiMe₃* + NMe₂*", "r²SCAN+rVV10": {"reaction_energy_eV": -1.36}}], "notes_on_the_results": {"doubts": ["In r²SCAN+rVV10 both the bound molecule and the face have gained spin, so an electron has probably moved between them, and the binding includes that.", "The bound molecule is an ion, with a Bader charge of +0.9 e and no bond to the face.", "The search for poses also met a reacted state at about -2.8 eV in r²SCAN+rVV10, below the bound molecule and every product on the surface that is given. No path to it is given, so the molecule may be held more firmly than these values and rates suggest.", "D3's coefficients for Mo switch near these structures, by a step of about 0.17 eV for each such atom, so HSE06-D3(BJ)'s values are less sure.", "The program warned of the electronic state or energy of the bound molecule (changed order)."]}}, "HfO₂": {"cell": "1.19 nm², 105 atoms before the gas, 1×1 k-points and 540 eV", "whole_molecule": {"held_by": "1 bond between its N and the face's Hf", "shortest_distances_Å": {"its N to the face's Hf": 2.73}, "its_most_stretched_bond": "Si–N, by 4%", "bader_charge_of_the_bound_molecule_e": 0.02, "binding_energy_eV": {"r²SCAN+rVV10": -1.17, "rev-vdW-DF2": -0.89, "optB88-vdW": -1.18, "HSE06-D3(BJ)": -1.27, "ωB97M-V": -1.31, "spread": "0.42 eV (36%)"}, "vibrations": "calculated", "desorption": {"log10_prefactor_per_second_at_250_C": 19.3, "log10_rate_constant_per_second": {"r²SCAN+rVV10": [6.9, 9.3, 10.9], "rev-vdW-DF2": [10.4, 12.1, "at once"], "optB88-vdW": [6.9, 9.3, 10.9], "HSE06-D3(BJ)": [5.8, 8.4, 10.1], "ωB97M-V": [5.3, 8.0, 9.8], "spread": [5.1, 4.1, null]}}}, "fastest_reaction_by_r²SCAN+rVV10_at_250_C": {"equation": "O–H* + SiMe₃(NMe₂) → O–SiMe₃* + HNMe₂", "sort": "exchange of its NMe₂ with the face's O–H", "lengths_at_its_top_Å": {"O–H, parting": 1.67, "H–N, forming": 1.04, "Si–O, forming": 1.85}, "desorption_barrier_of_the_by_product_eV": {"r²SCAN+rVV10": 0.95, "rev-vdW-DF2": 0.84, "optB88-vdW": 1.01, "HSE06-D3(BJ)": 0.97, "ωB97M-V": 0.93, "spread": "0.17 eV (18%)"}, "vibrations": "calculated", "log10_prefactor_per_second_at_250_C": 11.8}, "other_reactions": [{"equation": "SiMe₃(NMe₂) → SiMe₃* + NMe₂*, with further changes of bonds", "doubts": ["Some of these results are doubtful; see the notes after them."], "r²SCAN+rVV10": {"reaction_energy_eV": -1.41}, "notes_on_the_results": {"doubts": ["Bonds other than its own changed too, and the energies include that.", "Its reaction energy is that of a lower form of the product, to which no way was calculated."]}}]}}, "inhibitor_layers": {"oxidised Mo": {"form": "a layer of SiC₃H₉ from SiMe₃(NMe₂), held by Si–O bonds, in place of some of the face's H (SiMe₃(NMe₂) + H* → SiC₃H₉* + C₂H₇N)", "doubts": ["Some of these results are doubtful; see the notes after them."], "molecules_in_the_cell": 4, "molecules_per_nm2": 2.7, "height_Å": 2.9, "bonds_to_the_face": {"Si–O": {"for_each_molecule": 1.0, "mean_Å": 1.69}}, "share_of_the_face_hidden_from_above": 0.79, "widest_opening_from_above_Å": 2.3, "widest_opening_with_one_missing_Å": 6.2, "face's_protons_left_in_the_cell": {"O–H": 2}, "energy_of_adding_the_first_eV": {"r²SCAN+rVV10": -1.19, "rev-vdW-DF2": -1.15, "optB88-vdW": -1.31, "HSE06-D3(BJ)": -1.13, "ωB97M-V": -1.03, "spread": "0.28 eV (24%)"}, "loss_by_heat": {"equation": "C₃H₉OSi* + H* → C₃H₁₀OSi", "doubts": ["Its top is the highest structure on the lowest way through all that DFT's search calculated, and may be no true saddle.", "Some of these results are doubtful; see the notes after them."], "reaction_energy_with_the_by_product_in_the_gas_eV": {"r²SCAN+rVV10": 1.15, "rev-vdW-DF2": 0.92, "optB88-vdW": 1.21, "HSE06-D3(BJ)": 0.83, "ωB97M-V": 1.19, "spread": "0.38 eV (33%)"}, "vibrations": "calculated and estimated", "log10_rate_per_molecule_per_second": {"r²SCAN+rVV10": [0.0, 2.6, 4.3], "rev-vdW-DF2": [1.1, 3.5, 5.1], "optB88-vdW": [1.0, 3.3, 5.0], "HSE06-D3(BJ)": [3.9, 5.7, 7.0], "ωB97M-V": [-0.5, 2.2, 4.0], "spread": [4.4, 3.5, 3.0]}, "notes_on_the_results": {"doubts": ["An approximate top stands in for its transition state, so its rate is rough.", "D3's coefficients for Mo switch near these structures, by a step of about 0.17 eV for each such atom, so HSE06-D3(BJ)'s values are less sure.", "The step C₃H₉OSi* + H* → C₃H₁₀OSi uses up a cell's 2 remaining acidic H, so by itself it can take at most 2 of its 4 molecules, and only thins the layer.", "The layer is crowded, in that its weakest molecule gains 0.5 eV less than a lone one in r²SCAN+rVV10. Any one molecule's loss can relieve that, so a fast loss may only thin the layer."]}}, "loss_by_H₂O": {"equation": "C₃H₉OSi* + H₂O → C₃H₁₀OSi + OH*", "doubts": ["Some of these results are doubtful; see the notes after them."], "reaction_energy_with_the_by_product_in_the_gas_eV": {"r²SCAN+rVV10": 0.73, "rev-vdW-DF2": 0.66, "optB88-vdW": 0.85, "HSE06-D3(BJ)": 0.49, "ωB97M-V": 0.79, "spread": "0.36 eV (49%)"}, "vibrations": "calculated", "log10_rate_per_molecule_per_second": {"r²SCAN+rVV10": [-0.2, 0.4, 0.6], "rev-vdW-DF2": [-0.5, -0.1, 0.2], "optB88-vdW": [-1.2, 0.3, 0.7], "HSE06-D3(BJ)": [1.5, 1.5, 1.6], "ωB97M-V": [-1.0, -0.4, 0.0], "spread": [2.7, 1.9, 1.6]}, "notes_on_the_results": {"doubts": ["A stretch of its way has no located saddle, and a higher one may lie there.", "D3's coefficients for Mo switch near these structures, by a step of about 0.18 eV for each such atom, so HSE06-D3(BJ)'s values are less sure.", "The layer is crowded, in that its weakest molecule gains 0.5 eV less than a lone one in r²SCAN+rVV10. Any one molecule's loss can relieve that, so a fast loss may only thin the layer."]}}, "notes_on_the_results": {"doubts": ["D3's coefficients for Mo switch near these structures, by a step of about 0.17 eV for each such atom, so HSE06-D3(BJ)'s values are less sure."]}}, "HfO₂": {"height_Å": 3.5, "bonds_to_the_face": {"Si–O": {"for_each_molecule": 1.0, "mean_Å": 1.66}}, "share_of_the_face_hidden_from_above": 0.76, "widest_opening_from_above_Å": 3.5, "widest_opening_with_one_missing_Å": 5.1, "face's_protons_left_in_the_cell": {"O–H": 5}, "energy_of_adding_the_first_eV": {"r²SCAN+rVV10": -1.02, "rev-vdW-DF2": -0.89, "optB88-vdW": -1.01, "HSE06-D3(BJ)": -1.08, "ωB97M-V": -1.03, "spread": "0.19 eV (19%)"}, "loss_by_heat": {"equation": "C₃H₉OSi* + H* → C₃H₁₀OSi", "note": "In r²SCAN+rVV10 its top is crossed far faster than this, and the rate is set by the escape of what leaves.", "reaction_energy_with_the_by_product_adsorbed_eV": {"r²SCAN+rVV10": 0.79, "rev-vdW-DF2": 0.72, "optB88-vdW": 0.72, "HSE06-D3(BJ)": 0.78, "ωB97M-V": 0.82, "spread": "0.10 eV (13%)"}, "reaction_energy_with_the_by_product_in_the_gas_eV": {"r²SCAN+rVV10": 2.28, "rev-vdW-DF2": 2.02, "optB88-vdW": 2.25, "HSE06-D3(BJ)": 2.31, "ωB97M-V": 2.36, "spread": "0.34 eV (15%)"}, "vibrations": "calculated", "log10_rate_per_molecule_per_second": {"r²SCAN+rVV10": [-7.8, -2.8, 0.5], "rev-vdW-DF2": [-4.7, -0.3, 2.6], "optB88-vdW": [-7.4, 0.8], "HSE06-D3(BJ)": [-8.2, -3.1, 0.3], "ωB97M-V": [-8.7, -3.6, -0.1]}}, "loss_by_H₂O": {"equation": "C₃H₉OSi* + H₂O → C₃H₁₀OSi + OH*", "reaction_energy_with_the_by_product_in_the_gas_eV": {"r²SCAN+rVV10": 0.47, "rev-vdW-DF2": 0.45, "optB88-vdW": 0.6, "HSE06-D3(BJ)": 0.62, "ωB97M-V": 0.55, "spread": "0.17 eV (36%)"}, "vibrations": "calculated", "log10_rate_per_molecule_per_second": {"r²SCAN+rVV10": [0.6, 1.0, 1.1], "rev-vdW-DF2": [0.1, 0.3, 0.5], "optB88-vdW": [0.1, 0.5, 0.7], "HSE06-D3(BJ)": [-0.7, -0.3, 0.0], "ωB97M-V": [-0.4, 0.3, 0.5], "spread": [1.3, 1.3, 1.1]}}}}, "precursor_on_a_full_layer": {"oxidised Mo": {"note": "These take the layer as given, though r²SCAN+rVV10 doesn't show it to stay at 250 or 350 °C.", "cell": "1.46 nm², with 153 atoms in the slab and its layer, 1×1 k-points and a cutoff of 540 eV", "doubts": ["Some of these results are doubtful; see the notes after them."], "whole_molecule": {"held_by": "no bond or hydrogen bond, going by distances", "shortest_distances_Å": {"its N to an inhibitor's H": 2.4}, "height_of_its_Hf_above_the_undisturbed_layer's_highest_heavy_atom_Å": 2.0, "bader_charge_of_the_bound_molecule_e": 0.03, "binding_energy_eV": {"r²SCAN+rVV10": -0.81, "rev-vdW-DF2": -0.68, "optB88-vdW": -1.08, "HSE06-D3(BJ)": -0.88, "spread": "0.40 eV (49%)"}, "vibrations": "estimated", "desorption": {"log10_prefactor_per_second_at_250_C": 19.1, "log10_rate_constant_per_second": {"r²SCAN+rVV10": [10.8, 12.4, "at once"], "rev-vdW-DF2": [12.3, "at once", "at once"], "optB88-vdW": [7.6, 9.8, 11.3], "HSE06-D3(BJ)": [10.0, 11.8, 12.9], "spread": [4.7, null, null]}}}, "notes_on_the_results": {"doubts": ["D3's coefficients for Mo switch near these structures, by a step of about 0.18 eV for each such atom, so HSE06-D3(BJ)'s values are less sure."]}}, "HfO₂": {"note": "These take the layer as given, though r²SCAN+rVV10 doesn't show it to stay at 350 °C.", "cell": "1.19 nm², with 141 atoms in the slab and its layer, 1×1 k-points and a cutoff of 540 eV", "not_searched": ["The clean face's reaction Hf(NMe₂)₄ → Hf(NMe₂)₃* + NMe₂* wasn't searched here."], "whole_molecule": {"held_by": "no bond or hydrogen bond, going by distances", "shortest_distances_Å": {"its N to an inhibitor's H": 2.48}, "height_of_its_Hf_above_the_undisturbed_layer's_highest_heavy_atom_Å": 0.6, "bader_charge_of_the_bound_molecule_e": 0.01, "binding_energy_eV": {"r²SCAN+rVV10": -0.94, "rev-vdW-DF2": -0.76, "optB88-vdW": -1.22, "HSE06-D3(BJ)": -1.06, "ωB97M-V": -1.1, "spread": "0.46 eV (49%)"}, "vibrations": "estimated", "desorption": {"log10_prefactor_per_second_at_250_C": 19.1, "log10_rate_constant_per_second": {"r²SCAN+rVV10": [9.2, 11.1, 12.4], "rev-vdW-DF2": [11.4, 12.9, "at once"], "optB88-vdW": [5.9, 8.5, 10.1], "HSE06-D3(BJ)": [7.8, 10.0, 11.4], "ωB97M-V": [7.3, 9.6, 11.1], "spread": [5.5, 4.4, null]}}}, "fastest_reaction_by_r²SCAN+rVV10_at_250_C": {"equation": "Hf(NMe₂)₄ → HfC₈H₂₄N₄(H)*, with what it took from the face in brackets", "doubts": ["Some of these results are doubtful; see the notes after them."], "sort": "a reaction in which the face's O–H bond parts", "lengths_at_its_top_Å": {"O–H, parting": 1.2, "N–H, forming": 1.34}, "reaction_energy_eV": {"r²SCAN+rVV10": -0.79, "rev-vdW-DF2": -0.58, "optB88-vdW": -1.09, "HSE06-D3(BJ)": -0.82, "ωB97M-V": -0.91, "spread": "0.51 eV (65%)"}, "vibrations": "calculated and estimated", "log10_prefactor_per_second_at_250_C": 10.8, "notes_on_the_results": {"doubts": ["By r²SCAN+rVV10 at 250 °C its product mostly falls back, so its rate rests on the assumed further step, and would be higher if that is quicker.", "Its product has a HfC₈H₂₅N₄ with no bond to the face or the layer. Whether that would stay wasn't calculated."]}}, "other_reactions": [{"equation": "O–H* + Hf(NMe₂)₄ → O–Hf(NMe₂)₃* + HNMe₂", "doubts": ["Some of these results are doubtful; see the notes after them."], "notes_on_the_results": {"doubts": ["The search drew one of the face's own O atoms 2.1 Å up in the products, and the energies include that. No barrier to that was calculated.", "Other bonds changed too, or an inhibitor was pushed up, and the energies include that."]}}, {"equation": "O–[C₃H₉Si]* + Hf(NMe₂)₄ → O–Hf(NMe₂)₃* + [C₃H₉Si]NMe₂, where the inhibitor's group is in square brackets", "doubts": ["Some of these results are doubtful; see the notes after them."], "notes_on_the_results": {"doubts": ["Its saddle wasn't followed down to the reactants and the products.", "Other bonds changed too, or an inhibitor was pushed up, and the energies include that."]}}]}}, "precursor_on_a_layer_with_one_molecule_missing": {"oxidised Mo": {"note": "These take the layer as given, though r²SCAN+rVV10 doesn't show it to stay at 250 or 350 °C.", "cell": "1.46 nm², with 141 atoms in the slab and its layer, 1×1 k-points and a cutoff of 540 eV", "doubts": ["Some of these results are doubtful; see the notes after them."], "whole_molecule": {"held_by": "bonding of its Hf to the face's O", "shortest_distances_Å": {"its Hf to the face's O": 2.18}, "height_of_its_Hf_above_the_undisturbed_layer's_highest_heavy_atom_Å": -0.8, "bader_charge_of_the_bound_molecule_e": 0.94, "binding_energy_eV": {"r²SCAN+rVV10": -1.55, "rev-vdW-DF2": -1.16, "optB88-vdW": -1.72, "HSE06-D3(BJ)": -1.25, "spread": "0.56 eV (36%)"}, "vibrations": "estimated", "desorption": {"log10_prefactor_per_second_at_250_C": 21.0, "log10_rate_constant_per_second": {"r²SCAN+rVV10": [3.5, 6.9, 9.1], "rev-vdW-DF2": [8.2, 10.7, 12.3], "optB88-vdW": [1.5, 5.3, 7.8], "HSE06-D3(BJ)": [7.1, 9.8, 11.6], "spread": [6.7, 5.4, 4.5]}}}, "notes_on_the_results": {"doubts": ["D3's coefficients for Mo switch near these structures, by a step of about 0.18 eV for each such atom, so HSE06-D3(BJ)'s values are less sure."]}}, "HfO₂": {"note": "These take the layer as given, though r²SCAN+rVV10 doesn't show it to stay at 350 °C.", "cell": "1.19 nm², with 129 atoms in the slab and its layer, 1×1 k-points and a cutoff of 540 eV", "not_searched": ["The clean face's reaction Hf(NMe₂)₄ → Hf(NMe₂)₃* + NMe₂* wasn't searched here."], "whole_molecule": {"held_by": "no bond or hydrogen bond, going by distances", "shortest_distances_Å": {"its H to the face's Hf": 2.69}, "height_of_its_Hf_above_the_undisturbed_layer's_highest_heavy_atom_Å": 0.2, "bader_charge_of_the_bound_molecule_e": 0.01, "binding_energy_eV": {"r²SCAN+rVV10": -1.04, "rev-vdW-DF2": -0.9, "optB88-vdW": -1.33, "HSE06-D3(BJ)": -1.25, "ωB97M-V": -1.15, "spread": "0.43 eV (41%)"}, "vibrations": "estimated", "desorption": {"log10_prefactor_per_second_at_250_C": 19.1, "log10_rate_constant_per_second": {"r²SCAN+rVV10": [8.1, 10.2, 11.6], "rev-vdW-DF2": [9.7, 11.5, 12.7], "optB88-vdW": [4.6, 7.4, 9.3], "HSE06-D3(BJ)": [5.6, 8.2, 9.9], "ωB97M-V": [6.8, 9.1, 10.7], "spread": [5.1, 4.1, 3.4]}}}, "other_reactions": [{"doubts": ["Its top is a structure with a sum of its reacting bonds' lengths held where, in DFT's own scan along that, the force on its spring changed sign.", "Some of these results are doubtful; see the notes after them."], "notes_on_the_results": {"doubts": ["Its top is a constrained structure, and no saddle.", "Other bonds changed too, or an inhibitor was pushed up, and the energies include that."]}}]}}, "comparison": {"about": "These are calculated steps on ideal slabs, and no forecast of whether or where a film grows, even where the methods agree. A rule that we built on such steps called 22 of 50 published cases of selective deposition rightly (44%), where always saying “no selectivity” gets 25. What follows comes from the same states as the rates above. The precursor's uptake is how often an empty site gains it for at least a second. Where the bound molecule stays that long, every collision is assumed to count, less any that a calculated saddle before that state turns back. Otherwise it's the collisions times the chance of its likeliest reaction that leaves its central atom there. It has a range where a product can fall back or carry that atom off, or where the whole molecule, if it ignored its neighbours, would fill most sites but leaves within a second, as the further step that uses that state up takes a second or no time. Where r²SCAN+rVV10 has a by-product leave within that second, its calculated exit is the further step, and gives no range. By our own criterion the inhibitor stays where a lone molecule takes the layer's form within 100 s at 100 Pa, and then can't return to the gas within a second. A form that loses an H to a metal, or an acidic one to a bare metallic nitride's N or a metal's adsorbed O (whose hop to the metal is assumed), stays instead unless it's over 0.2 eV uphill in free energy, with that H adsorbed or gone as H₂ at 0.1 Pa, and always where we lack the H's energy. The layer is then taken to be complete, unless heat removes one of its molecules, or takes one over the top of a scission on a metal (other than a β hydrogen's), within a second, which may only thin it, and the precursor then has no rate. Nor has it where a form that wouldn't last crosses such a top, or loses one of two fragments other than H, sooner than it returns to the gas. Otherwise, where no form stays the surface is taken to be clean, though a few molecules may still break there, and where only another form does, whose layer wasn't calculated, the precursor has no rate. A layer is full by our own cut-off on what a further molecule gains, and a missing molecule's site is as it was before the inhibitor came. Further bonds, cross-links and reactions of a molecule's leftover ligands are left out, and only a few sorts of loss were searched. A form that has given off a by-product is assumed not to return, though on a hydroxylated oxide it might, by taking a neighbouring OH's proton.", "the_inhibitor's_fate": {"oxidised Mo": {"r²SCAN+rVV10": ["stays", "is thinned by heat", "is thinned by heat"], "rev-vdW-DF2": ["is thinned by heat", "is thinned by heat", "is thinned by heat"], "optB88-vdW": ["is thinned by heat", "is thinned by heat", "is thinned by heat"], "HSE06-D3(BJ)": ["is thinned by heat", "is thinned by heat", "is thinned by heat"]}, "HfO₂": {"r²SCAN+rVV10": ["stays", "stays", "thins or decomposes"], "rev-vdW-DF2": ["stays", "stays", "thins or decomposes"], "optB88-vdW": ["stays", "stays", "thins or decomposes"], "HSE06-D3(BJ)": ["stays", "stays", "thins or decomposes"], "ωB97M-V": ["stays", "stays", "stays"]}}, "log10_of_the_precursor's_uptake_on_oxidised Mo_over_that_on_HfO₂": {"without the inhibitor": {"r²SCAN+rVV10": [0.0, 0.0, 0.0], "rev-vdW-DF2": [0.0, 0.0, 0.2], "optB88-vdW": [0.0, 0.0, 0.0], "HSE06-D3(BJ)": [0.0, 0.0, 0.0], "spread": [0.0, 0.0, 0.2]}}, "at_250_C": {"the inhibitor": "By r²SCAN+rVV10, on oxidised Mo the inhibitor is thinned by heat, and on HfO₂ it stays. On oxidised Mo the inhibitor's own barrier is rough, as its top is no saddle. On oxidised Mo heat removes a better-held molecule of the layer in very roughly 10^-3 s (C₃H₉OSi* + H* → C₃H₁₀OSi, +1.2 eV), but that uses up the acidic H, and so only thins it. What that leaves can differ from the calculated gap. On oxidised Mo H₂O removes a better-held molecule of the layer in very roughly 10^0 s (C₃H₉OSi* + H₂O → C₃H₁₀OSi + OH*, +0.7 eV), which may only thin it, as it's crowded. What that leaves can differ from the calculated gap. On HfO₂ heat removes a better-held molecule of the layer in about 10^3 s (C₃H₉OSi* + H* → C₃H₁₀OSi, +2.3 eV). What that leaves can differ from the calculated gap. On HfO₂ H₂O removes a better-held molecule of the layer in about 10^-1 s (C₃H₉OSi* + H₂O → C₃H₁₀OSi + OH*, +0.5 eV). What that leaves can differ from the calculated gap. On HfO₂ one more molecule would still lower the free energy, by about 0.8 eV, so a real layer is probably denser, and may block better. The film's own surface is like HfO₂, so in this model further doses of the inhibitor would fare on the film as they do there.", "without the inhibitor": "By r²SCAN+rVV10, on oxidised Mo the precursor is taken up by reacting (O–H* + Hf(NMe₂)₄ → O–Hf(NMe₂)₃* + HNMe₂), at about 10^4 s⁻¹. On oxidised Mo DFT didn't search for a barrier on the way to that path's start, so the rate may be too high. On HfO₂ the precursor is taken up by reacting (O–H* + Hf(NMe₂)₄ → O–Hf(NMe₂)₃* + HNMe₂), at about 10^4 s⁻¹. Its calculated uptake is within tenfold on the two by all 4 methods. It's over 1 s⁻¹ on both by all 4 methods."}}, "run_times": {"about": "Measured hours of all the calculations that this pair draws on, most of which other records share. A card is a GPU.", "programs": ["dft", "dft", "PET-MAD-S 1.6.0", "dft-python", "simple-dftd3 1.7"], "r²SCAN+rVV10": {"core_hours": 1876.83}, "rev-vdW-DF2": {"core_hours": 77.01}, "optB88-vdW": {"core_hours": 63.97}, "HSE06-D3(BJ)": {"core_hours": 183.39, "card_hours": 0.59}, "ωB97M-V": {"core_hours": 182.51, "card_hours": 1.07}, "searches, and other runs": {"core_hours": 883.51, "card_hours": 0.52}}}